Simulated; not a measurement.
{"material": "MgAg on GaN(000-1)", "family": "contacts to nitride semiconductors", "design": {"semiconductor": "GaN", "face": "(000-1)", "contact": "MgAg"}, "name": "MgAg on GaN(000-1)", "semiconductor": "GaN", "semiconductor_face": "(000-1)", "contact": "MgAg", "contact_structure": "relaxed from COD 1509456", "contact_space_group": "Pm-3m", "spin": "none, so any magnetic order is left out", "terminating_element": null, "segregated_element": null, "method": "Periodic cells of alternating semiconductor and contact, each with two interfaces and its own orientation of the contact, which takes the strain. The learned potential PET-MAD chose each cell's endings and arrangement. Our DFT code then relaxed all but the semiconductor's middle in r²SCAN (PAW, 480 eV). A barrier joins r²SCAN's Fermi level to the bulk's HSE06 band edges through the electrostatic potential in that middle, with spin–orbit coupling in the valence edge. It is the named face's, and the interface energy is the mean of that face's and the opposite one's. The interface energy is against the bulk semiconductor and the strained contact, whose strain energy is the learned potential's, at the chemical potentials given, which are in the middle of any range that is left free, and against the pure element for any added atoms. That with no reservoir has each cell at the potentials that favour it least, of those that the two crystals allow. A relaxation has settled once its forces are under 0.12 eV/Å and the next step promises under 0.03 eV, or once they are under 0.35 eV/Å and two steps have gained under 0.03 eV.", "check_against_measurements": {"summary": "This method failed its comparison with measurements on such contacts. Against published electron barriers of 13 contacts on GaN and AlN, it was 1.16 eV off (root mean square), though studies of n-type and p-type layers differ by more than that among themselves. Within one study, the difference between two contacts was 1.00 eV off, which is worse than the 0.42 eV of predicting none. AlGaN₂, BN, most compounds and interface energies are unchecked. That comparison came before the search was made to favour stoichiometric faces, and a rerun of most of its cases was still worse than predicting none. The calculated gaps of GaN and AlN are 3.15 and 5.61 eV, against a measured 3.43 (Liu et al., MRS Proceedings) and 6.02 (Physical Review B 82, 075208, 2010). So these values are this method's, and aren't known to be a real contact's.", "properties": {}}, "notes": ["on this polar face the barrier is rough, as the potential's slope in the semiconductor's middle is followed in a straight line to the face", "every interface is clean and at 0 K; the search lets the outer 3 to 4 Å of each crystal mix, which for a reactive metal can take up most or all of the contact, as that may be only 11 Å thick", "the search is short and can miss the lowest arrangement, and the barriers have no image lowering or band bending", "the k-mesh is shifted to leave out the zone's centre, so states at a band's very edge aren't sampled; a negative barrier means that the Fermi level lies in the band, and its size is rough", "VASP supplied the band edges' small steps from the k-mesh to the true extrema, and the spin–orbit shift", "in choosing the cells, any more or less N than a stoichiometric face has was priced at whichever end of the semiconductor's range of chemical potentials favours it least", "the search could add or remove outer atoms, so the element that meets the contact needn't be the one that usually ends this face"], "caution": "Some of these results are doubtful; see the notes after them.", "electron_barrier_eV": 0.06, "hole_barrier_eV": 3.09, "hse06_band_gap_eV": 3.15, "interface_energy_J_per_m2": 1.01, "interface_energy_with_no_reservoir_J_per_m2": 1.19, "values_are": "means over the cells", "cells_without_a_result": 0, "barrier_standard_error_eV": 0.19, "barrier_standard_error_is": "from the 0.27 eV by which such a contact's cells usually scatter", "chemical_potentials_against_the_elements_eV": {"Ga": -0.65, "N": -0.65, "Mg": -0.21, "Ag": -0.21}, "cells": [{"contact_face": "(110)", "contact_strains_percent": [5.6, -5.4], "area_angstrom2": 61.6, "formula": "Ag21Ga62Mg26N63", "electron_barrier_eV": -0.12, "hole_barrier_eV": 3.27, "interface_energy_J_per_m2": 0.95, "rough_electron_barrier_at_the_opposite_face_eV": 1.74, "k_mesh": [6, 2, 1], "largest_force_eV_per_angstrom": 0.023, "relaxation_settled": true, "thickest_mixed_layer_angstrom": 2.3, "contact_atoms": 47, "contact_atoms_over_3.6_angstrom_from_the_semiconductors": 30, "structure_from_the_learned_potential": {"lattice_angstrom": [[4.783, 2.761, 0.0], [-7.971, 8.284, 0.0], [5.498, -3.436, 37.276]], "species": ["Ag", "Mg", "Ag", "Mg", "Ag", "Mg", "Mg", "Ag", "Ag", "Ag", "Ag", "Ag", "Ga", "Mg", "Mg", "Mg", "N", "N", "N", "Mg", "Mg", "Ga", "Ga", "Ga", "Ga", "Ga", "N", "N", "N", "N", "Ga", "Ga", "N", "Ga", "N", "Ga", "Ga", "N", "N", "Ga", "Ga", "N", "N", "N", "Ga", "Ga", "Ga", "Ga", "Ga", "Ga", "Ga", "N", "N", "N", "N", "N", "N", "N", "Ga", "Ga", "Ga", "Ga", "Ga", "Ga", "Ga", "N", "N", "N", "N", "N", "N", "N", "Ga", "Ga", "Ga", "Ga", "Ga", "Ga", "Ga", "N", "N", "N", "N", "N", "N", "N", "Ga", "Ga", "Ga", "Ga", "Ga", "Ga", "Ga", "N", "N", "N", "N", "N", "N", "N", "Ga", "Ga", "Ga", "Ga", "Ga", "Ga", "Ga", "N", "N", "N", "N", "N", "N", "N", "Ga", "Ga", "Ga", "Ga", "Ga", "Ga", "Ga", "N", "N", "N", "N", "N", "N", "N", "Ga", "Ga", "Ga", "Ga", "Ga", "Ga", "Ga", "N", "N", "N", "N", "N", "N", "N", "Mg", "Mg", "Mg", "Mg", "Mg", "Ag", "Mg", "Ag", "Ag", "Ag", "Ag", "Mg", "Mg", "Mg", "Mg", "Ag", "Mg", "Ag", "Mg", "Ag", "Mg", "Ag", "Mg", "Ag", "Mg", "Ag", "Mg", "Ag", "Mg", "Ag"], "cartesian_positions_angstrom": [[-0.37, 1.657, -15.91], [-3.163, 9.913, -15.536], [-2.22, 7.206, -15.729], [-1.55, 4.373, -15.653], [-5.626, 8.623, -15.749], [1.933, 3.184, -15.648], [-4.645, 5.88, -15.346], [0.74, 5.888, -15.534], [-1.699, 2.482, -13.643], [-4.061, 7.991, -13.522], [-4.716, 10.796, -13.049], [-1.674, 9.301, -13.176], [-3.615, 4.197, -12.99], [0.949, 1.039, -13.36], [-1.661, 6.385, -13.135], [0.545, 4.107, -13.105], [1.515, 0.937, -10.077], [0.069, 3.75, -10.153], [-1.62, 6.439, -10.113], [-4.799, 8.288, -10.761], [-1.589, 2.74, -10.757], [-3.222, 5.483, -10.658], [-7.995, 8.236, -10.585], [-1.596, 8.308, -10.612], [1.629, 2.747, -10.625], [0.044, 5.601, -10.658], [-4.777, 6.385, -10.065], [3.195, 3.609, -10.025], [-3.196, 3.708, -9.994], [-3.146, 9.198, -10.017], [-3.18, 3.681, -8.075], [3.192, 3.675, -8.082], [1.586, 2.759, -7.47], [-4.78, 6.436, -8.108], [-0.004, 5.516, -7.472], [-3.192, 9.196, -8.076], [0.007, 3.686, -8.143], [-1.59, 8.273, -7.461], [-4.793, 8.275, -7.47], [-6.387, 9.199, -8.105], [-1.598, 6.436, -8.084], [4.782, 2.753, -7.446], [-1.578, 2.761, -7.475], [-3.187, 5.526, -7.454], [-4.786, 8.282, -5.509], [-3.188, 5.524, -5.498], [-1.592, 8.28, -5.501], [-1.586, 2.762, -5.512], [0.0, 5.518, -5.508], [0.001, -0.001, -5.497], [1.59, 2.761, -5.511], [-6.375, 9.205, -4.872], [-4.783, 6.442, -4.871], [-3.19, 9.199, -4.873], [-3.187, 3.678, -4.88], [-1.592, 6.44, -4.871], [3.185, 3.682, -4.876], [0.0, 3.682, -4.872], [-6.377, 9.204, -2.917], [-4.783, 6.443, -2.917], [-3.188, 9.204, -2.917], [-3.188, 3.682, -2.917], [-1.594, 6.443, -2.917], [3.188, 3.682, -2.917], [0.0, 3.682, -2.917], [-4.783, 8.284, -2.277], [-3.188, 5.522, -2.277], [-1.594, 8.284, -2.277], [-1.594, 2.761, -2.277], [0.0, 5.522, -2.277], [0.0, 0.0, -2.277], [1.594, 2.761, -2.277], [-4.783, 8.284, -0.32], [-3.188, 5.522, -0.32], [-1.594, 8.284, -0.32], [-1.594, 2.761, -0.32], [0.0, 5.522, -0.32], [0.0, 0.0, -0.32], [1.594, 2.761, -0.32], [-6.377, 9.204, 0.32], [-4.783, 6.443, 0.32], [-3.188, 9.204, 0.32], [-3.188, 3.682, 0.32], [-1.594, 6.443, 0.32], [3.188, 3.682, 0.32], [0.0, 3.682, 0.32], [-6.377, 9.204, 2.277], [-4.783, 6.443, 2.277], [-3.188, 9.204, 2.277], [-3.188, 3.682, 2.277], [-1.594, 6.443, 2.277], [3.188, 3.682, 2.277], [0.0, 3.682, 2.277], [-4.783, 8.284, 2.917], [-3.188, 5.522, 2.917], [-1.594, 8.284, 2.917], [-1.594, 2.761, 2.917], [0.0, 5.522, 2.917], [0.0, 0.0, 2.917], [1.594, 2.761, 2.917], [-4.783, 8.289, 4.855], [-3.183, 5.524, 4.86], [-1.592, 8.284, 4.853], [-1.594, 2.765, 4.86], [0.002, 5.524, 4.856], [0.002, 0.002, 4.856], [1.59, 2.769, 4.857], [-6.377, 9.212, 5.511], [-4.782, 6.444, 5.507], [-3.186, 9.203, 5.512], [-3.192, 3.681, 5.522], [-1.587, 6.446, 5.52], [3.189, 3.682, 5.511], [-0.004, 3.688, 5.528], [-4.781, 6.449, 7.432], [3.189, 3.679, 7.44], [-3.188, 9.201, 7.441], [1.59, 0.939, 7.441], [-1.571, 6.45, 7.452], [-3.196, 3.674, 7.455], [-0.014, 3.693, 7.467], [-3.179, 11.04, 8.092], [-3.174, 5.534, 8.078], [-4.794, 8.284, 8.093], [1.588, 2.782, 8.119], [-1.608, 2.75, 8.113], [-1.588, 8.292, 8.122], [-0.002, 5.526, 8.173], [-3.147, 5.534, 9.977], [-7.927, 8.273, 10.007], [-4.834, 8.27, 10.008], [-1.585, 8.346, 10.041], [1.589, 2.85, 10.044], [-1.646, 2.707, 10.033], [0.034, 5.498, 10.124], [1.594, 0.993, 10.764], [-3.245, 9.17, 10.774], [-4.718, 6.427, 10.786], [3.258, 3.638, 10.805], [-3.184, 3.75, 10.794], [-0.085, 3.641, 10.823], [-1.585, 6.485, 10.894], [-3.174, 7.428, 12.187], [-4.724, 10.164, 12.162], [0.061, 1.903, 12.227], [-0.04, 7.46, 12.233], [-1.705, 4.361, 12.277], [-6.414, 7.71, 12.824], [1.645, 4.451, 14.452], [-2.302, 8.549, 14.694], [2.063, 1.661, 14.653], [-3.579, 4.515, 14.66], [-0.774, 3.109, 14.68], [-1.277, 5.979, 14.802], [-0.26, 0.202, 14.821], [-4.685, 7.212, 14.834], [-2.193, 3.825, 17.043], [0.271, 5.132, 16.946], [0.742, 2.336, 17.057], [3.078, 3.798, 17.053], [-0.585, 7.936, 17.029], [-3.032, 6.619, 17.012], [-4.108, 9.298, 17.073], [-6.452, 7.839, 17.004], [1.614, 4.49, 19.367], [-0.726, 3.032, 19.467], [-0.014, 0.253, 19.322], [2.286, 1.739, 19.44], [-1.365, 5.851, 19.168], [-3.796, 4.519, 19.317], [-4.772, 7.276, 19.325], [-2.316, 8.586, 19.306]]}, "structure_relaxed_in_r2scan": {"lattice_angstrom": [[4.783, 2.761, 0.0], [-7.971, 8.284, 0.0], [5.508, -3.502, 37.342]], "species": ["Ag", "Mg", "Ag", "Mg", "Ag", "Mg", "Mg", "Ag", "Ag", "Ag", "Ag", "Ag", "Ga", "Mg", "Mg", "Mg", "N", "N", "N", "Mg", "Mg", "Ga", "Ga", "Ga", "Ga", "Ga", "N", "N", "N", "N", "Ga", "Ga", "N", "Ga", "N", "Ga", "Ga", "N", "N", "Ga", "Ga", "N", "N", "N", "Ga", "Ga", "Ga", "Ga", "Ga", "Ga", "Ga", "N", "N", "N", "N", "N", "N", "N", "Ga", "Ga", "Ga", "Ga", "Ga", "Ga", "Ga", "N", "N", "N", "N", "N", "N", "N", "Ga", "Ga", "Ga", "Ga", "Ga", "Ga", "Ga", "N", "N", "N", "N", "N", "N", "N", "Ga", "Ga", "Ga", "Ga", "Ga", "Ga", "Ga", "N", "N", "N", "N", "N", "N", "N", "Ga", "Ga", "Ga", "Ga", "Ga", "Ga", "Ga", "N", "N", "N", "N", "N", "N", "N", "Ga", "Ga", "Ga", "Ga", "Ga", "Ga", "Ga", "N", "N", "N", "N", "N", "N", "N", "Ga", "Ga", "Ga", "Ga", "Ga", "Ga", "Ga", "N", "N", "N", "N", "N", "N", "N", "Mg", "Mg", "Mg", "Mg", "Mg", "Ag", "Mg", "Ag", "Ag", "Ag", "Ag", "Mg", "Mg", "Mg", "Mg", "Ag", "Mg", "Ag", "Mg", "Ag", "Mg", "Ag", "Mg", "Ag", "Mg", "Ag", "Mg", "Ag", "Mg", "Ag"], "cartesian_positions_angstrom": [[-0.39, 1.694, -15.903], [-3.179, 9.962, -15.542], [-2.209, 7.257, -15.73], [-1.558, 4.432, -15.647], [-5.643, 8.671, -15.748], [1.878, 3.249, -15.669], [-4.623, 5.922, -15.392], [0.728, 5.929, -15.519], [-1.737, 2.515, -13.644], [-4.079, 8.041, -13.544], [-4.743, 10.833, -13.058], [-1.665, 9.312, -13.188], [-3.58, 4.348, -13.051], [0.937, 1.064, -13.333], [-1.609, 6.464, -13.116], [0.5, 4.138, -13.101], [1.513, 0.946, -10.064], [0.071, 3.75, -10.124], [-1.623, 6.44, -10.089], [-4.793, 8.293, -10.727], [-1.586, 2.739, -10.716], [-3.221, 5.483, -10.66], [-7.991, 8.239, -10.602], [-1.593, 8.309, -10.673], [1.628, 2.749, -10.67], [0.04, 5.596, -10.637], [-4.777, 6.387, -10.061], [3.194, 3.606, -10.019], [-3.197, 3.709, -9.985], [-3.134, 9.201, -10.017], [-3.182, 3.685, -8.078], [3.191, 3.667, -8.094], [1.586, 2.76, -7.455], [-4.784, 6.435, -8.122], [-0.006, 5.518, -7.459], [-3.185, 9.197, -8.093], [0.014, 3.687, -8.145], [-1.589, 8.273, -7.449], [-4.793, 8.279, -7.467], [-6.392, 9.204, -8.115], [-1.601, 6.441, -8.095], [4.784, 2.752, -7.437], [-1.576, 2.76, -7.466], [-3.188, 5.531, -7.443], [-4.787, 8.282, -5.518], [-3.189, 5.525, -5.504], [-1.592, 8.28, -5.507], [-1.586, 2.76, -5.517], [-0.002, 5.517, -5.512], [0.001, -0.003, -5.503], [1.591, 2.76, -5.512], [-6.376, 9.204, -4.86], [-4.784, 6.443, -4.86], [-3.19, 9.198, -4.862], [-3.187, 3.678, -4.867], [-1.592, 6.44, -4.858], [3.187, 3.681, -4.862], [0.001, 3.681, -4.859], [-6.377, 9.204, -2.917], [-4.783, 6.443, -2.917], [-3.188, 9.204, -2.917], [-3.188, 3.682, -2.917], [-1.594, 6.443, -2.917], [3.188, 3.682, -2.917], [0.0, 3.682, -2.917], [-4.783, 8.284, -2.277], [-3.188, 5.522, -2.277], [-1.594, 8.284, -2.277], [-1.594, 2.761, -2.277], [0.0, 5.522, -2.277], [0.0, 0.0, -2.277], [1.594, 2.761, -2.277], [-4.783, 8.284, -0.32], [-3.188, 5.522, -0.32], [-1.594, 8.284, -0.32], [-1.594, 2.761, -0.32], [0.0, 5.522, -0.32], [0.0, 0.0, -0.32], [1.594, 2.761, -0.32], [-6.377, 9.204, 0.32], [-4.783, 6.443, 0.32], [-3.188, 9.204, 0.32], [-3.188, 3.682, 0.32], [-1.594, 6.443, 0.32], [3.188, 3.682, 0.32], [0.0, 3.682, 0.32], [-6.377, 9.204, 2.277], [-4.783, 6.443, 2.277], [-3.188, 9.204, 2.277], [-3.188, 3.682, 2.277], [-1.594, 6.443, 2.277], [3.188, 3.682, 2.277], [0.0, 3.682, 2.277], [-4.783, 8.284, 2.917], [-3.188, 5.522, 2.917], [-1.594, 8.284, 2.917], [-1.594, 2.761, 2.917], [0.0, 5.522, 2.917], [0.0, 0.0, 2.917], [1.594, 2.761, 2.917], [-4.785, 8.286, 4.859], [-3.185, 5.521, 4.866], [-1.593, 8.282, 4.858], [-1.596, 2.763, 4.865], [0.0, 5.522, 4.86], [0.0, -0.0, 4.86], [1.589, 2.767, 4.862], [-6.378, 9.211, 5.506], [-4.783, 6.443, 5.504], [-3.188, 9.201, 5.507], [-3.193, 3.679, 5.52], [-1.587, 6.444, 5.518], [3.188, 3.681, 5.506], [-0.006, 3.687, 5.525], [-4.782, 6.445, 7.442], [3.188, 3.677, 7.447], [-3.192, 9.197, 7.447], [1.589, 0.936, 7.448], [-1.572, 6.445, 7.463], [-3.197, 3.671, 7.468], [-0.013, 3.693, 7.476], [-3.18, 11.036, 8.08], [-3.174, 5.531, 8.072], [-4.797, 8.281, 8.084], [1.588, 2.78, 8.105], [-1.606, 2.748, 8.104], [-1.592, 8.29, 8.11], [-0.001, 5.523, 8.172], [-3.151, 5.532, 9.993], [-7.93, 8.268, 10.014], [-4.84, 8.269, 10.021], [-1.596, 8.339, 10.047], [1.589, 2.834, 10.051], [-1.64, 2.703, 10.044], [0.028, 5.499, 10.154], [1.586, 0.989, 10.734], [-3.252, 9.169, 10.746], [-4.728, 6.422, 10.749], [3.253, 3.63, 10.772], [-3.173, 3.742, 10.773], [-0.082, 3.632, 10.806], [-1.588, 6.492, 10.857], [-3.199, 7.427, 12.235], [-4.678, 10.181, 12.205], [0.077, 1.909, 12.271], [-0.086, 7.505, 12.278], [-1.744, 4.33, 12.331], [-6.383, 7.737, 12.92], [1.684, 4.443, 14.56], [-2.344, 8.573, 14.764], [2.13, 1.643, 14.687], [-3.597, 4.485, 14.679], [-0.748, 3.125, 14.716], [-1.307, 5.984, 14.844], [-0.248, 0.246, 14.893], [-4.668, 7.154, 14.901], [-2.2, 3.809, 17.094], [0.256, 5.129, 16.981], [0.774, 2.347, 17.105], [3.113, 3.795, 17.132], [-0.588, 7.929, 17.096], [-3.023, 6.611, 17.078], [-4.107, 9.287, 17.125], [-6.455, 7.83, 17.046], [1.624, 4.494, 19.405], [-0.703, 3.019, 19.53], [0.024, 0.247, 19.385], [2.327, 1.742, 19.485], [-1.359, 5.837, 19.233], [-3.8, 4.529, 19.376], [-4.794, 7.277, 19.388], [-2.337, 8.577, 19.364]]}}, {"contact_face": "(111)", "contact_strains_percent": [4.3, 4.3], "area_angstrom2": 61.6, "formula": "Ag17Ga63Mg22N63", "electron_barrier_eV": 0.25, "hole_barrier_eV": 2.9, "interface_energy_J_per_m2": 1.06, "rough_electron_barrier_at_the_opposite_face_eV": 1.05, "k_mesh": [4, 4, 1], "largest_force_eV_per_angstrom": 0.11, "relaxation_settled": true, "thickest_mixed_layer_angstrom": 2.3, "contact_atoms": 39, "contact_atoms_over_3.6_angstrom_from_the_semiconductors": 21, "structure_from_the_learned_potential": {"lattice_angstrom": [[6.377, 5.523, 0.0], [-7.971, 2.761, 0.0], [1.362, -1.5, 35.866]], "species": ["Ag", "Ag", "Ag", "Mg", "Mg", "Mg", "Ag", "Ag", "Ag", "Ga", "Mg", "Mg", "Mg", "Mg", "N", "N", "Ga", "Ga", "N", "Ga", "Ga", "N", "Ga", "N", "N", "Ga", "N", "N", "Ga", "Ga", "Ga", "N", "N", "Ga", "Ga", "Ga", "N", "N", "Ga", "N", "N", "Ga", "Ga", "Ga", "Ga", "Ga", "Ga", "Ga", "N", "N", "N", "N", "N", "N", "N", "Ga", "Ga", "Ga", "Ga", "Ga", "Ga", "Ga", "N", "N", "N", "N", "N", "N", "N", "Ga", "Ga", "Ga", "Ga", "Ga", "Ga", "Ga", "N", "N", "N", "N", "N", "N", "N", "Ga", "Ga", "Ga", "Ga", "Ga", "Ga", "Ga", "N", "N", "N", "N", "N", "N", "N", "Ga", "Ga", "Ga", "Ga", "Ga", "Ga", "Ga", "N", "N", "N", "N", "N", "N", "N", "Ga", "Ga", "Ga", "Ga", "Ga", "Ga", "Ga", "N", "N", "N", "N", "N", "N", "N", "Ga", "Ga", "Ga", "Ga", "Ga", "Ga", "Ga", "N", "N", "N", "N", "N", "N", "N", "Mg", "Mg", "Mg", "Mg", "Mg", "Ag", "Ag", "Mg", "Ag", "Ag", "Ag", "Mg", "Mg", "Mg", "Ag", "Ag", "Ag", "Mg", "Mg", "Mg", "Ag", "Ag", "Ag", "Mg", "Mg", "Mg"], "cartesian_positions_angstrom": [[-1.772, 3.032, -15.54], [-0.366, 7.742, -15.712], [2.997, 4.002, -15.624], [0.259, 5.032, -15.424], [5.041, 5.596, -14.327], [-4.592, 3.627, -14.664], [-2.518, 5.106, -13.521], [1.002, 1.276, -13.09], [2.188, 5.938, -13.555], [-2.536, 2.398, -13.06], [2.986, 3.348, -12.958], [-0.435, 6.882, -13.126], [-0.081, 3.754, -12.869], [3.187, 5.578, -10.77], [3.176, 3.588, -10.224], [-1.607, 6.453, -10.072], [-1.634, 2.711, -10.673], [-1.583, 8.307, -10.743], [-0.022, 3.691, -10.105], [-4.792, 2.772, -10.443], [-3.132, 5.48, -10.798], [-3.185, 3.684, -10.021], [1.54, 2.668, -10.703], [1.545, 6.477, -10.002], [-6.394, 3.657, -9.971], [0.013, 5.559, -10.646], [-1.51, 0.926, -10.047], [-3.203, 5.535, -7.484], [1.589, 6.433, -8.051], [-1.583, 0.908, -8.111], [-3.181, 3.69, -8.046], [1.601, 2.774, -7.487], [-0.013, 5.515, -7.465], [-6.394, 3.677, -8.017], [-0.005, 3.678, -8.09], [3.19, 3.675, -8.197], [-4.781, 2.76, -7.45], [-1.591, 2.752, -7.46], [-1.603, 6.452, -8.097], [-7.98, 2.753, -7.432], [3.193, 5.502, -7.503], [-4.775, 2.76, -5.481], [-3.191, 5.53, -5.511], [-1.589, 2.754, -5.494], [-0.004, 5.522, -5.498], [-0.002, -0.003, -5.485], [1.606, 2.771, -5.506], [3.194, 5.51, -5.524], [-6.375, 3.685, -4.878], [3.192, 3.681, -4.876], [-3.181, 3.686, -4.877], [-1.596, 6.438, -4.874], [-1.601, 0.915, -4.875], [0.003, 3.678, -4.876], [1.601, 6.435, -4.881], [-6.377, 3.682, -2.917], [3.188, 3.682, -2.917], [-3.188, 3.682, -2.917], [-1.594, 6.443, -2.917], [-1.594, 0.92, -2.917], [0.0, 3.682, -2.917], [1.594, 6.443, -2.917], [-4.783, 2.761, -2.277], [-3.188, 5.522, -2.277], [-1.594, 2.761, -2.277], [0.0, 5.522, -2.277], [0.0, 0.0, -2.277], [1.594, 2.761, -2.277], [3.188, 5.522, -2.277], [-4.783, 2.761, -0.32], [-3.188, 5.522, -0.32], [-1.594, 2.761, -0.32], [0.0, 5.522, -0.32], [0.0, 0.0, -0.32], [1.594, 2.761, -0.32], [3.188, 5.522, -0.32], [-6.377, 3.682, 0.32], [3.188, 3.682, 0.32], [-3.188, 3.682, 0.32], [-1.594, 6.443, 0.32], [-1.594, 0.92, 0.32], [0.0, 3.682, 0.32], [1.594, 6.443, 0.32], [-6.377, 3.682, 2.277], [3.188, 3.682, 2.277], [-3.188, 3.682, 2.277], [-1.594, 6.443, 2.277], [-1.594, 0.92, 2.277], [0.0, 3.682, 2.277], [1.594, 6.443, 2.277], [-4.783, 2.761, 2.917], [-3.188, 5.522, 2.917], [-1.594, 2.761, 2.917], [0.0, 5.522, 2.917], [0.0, 0.0, 2.917], [1.594, 2.761, 2.917], [3.188, 5.522, 2.917], [-4.78, 2.758, 4.861], [-3.183, 5.521, 4.859], [-1.597, 2.768, 4.86], [0.002, 5.53, 4.859], [-0.003, 0.0, 4.861], [1.595, 2.765, 4.861], [3.192, 5.529, 4.861], [-6.376, 3.678, 5.498], [3.197, 3.685, 5.499], [-3.194, 3.683, 5.523], [-1.594, 6.443, 5.523], [-1.592, 0.931, 5.516], [-0.005, 3.691, 5.504], [1.596, 6.44, 5.526], [-6.377, 3.668, 7.427], [3.212, 3.687, 7.429], [-0.015, 3.707, 7.437], [-1.592, 6.441, 7.466], [-1.587, 0.945, 7.456], [-3.205, 3.683, 7.466], [1.6, 6.431, 7.471], [1.592, 2.768, 8.014], [-0.002, 0.008, 8.101], [-3.189, 5.518, 8.132], [3.214, 5.516, 8.105], [-4.798, 2.748, 8.122], [0.002, 5.528, 8.149], [-1.599, 2.792, 8.124], [1.603, 2.768, 9.901], [6.376, 5.519, 10.026], [-3.164, 5.531, 10.076], [3.291, 5.487, 10.033], [-4.848, 2.701, 10.06], [-0.024, 5.557, 10.103], [-1.617, 2.86, 10.059], [-1.608, 6.476, 10.752], [-6.386, 3.75, 10.751], [3.14, 3.637, 10.766], [-1.568, 1.014, 10.784], [0.059, 3.664, 10.807], [1.685, 6.38, 10.8], [-3.273, 3.644, 10.834], [0.067, 1.771, 12.061], [1.553, 4.625, 12.084], [-4.698, 4.669, 12.139], [-3.199, 1.747, 12.222], [-1.786, 6.846, 12.78], [-6.073, 3.078, 14.053], [3.49, 4.906, 14.028], [-1.267, 3.946, 13.837], [0.736, 5.83, 14.47], [-0.841, 1.218, 14.538], [-3.671, 4.995, 14.664], [-1.654, 6.837, 15.766], [1.501, 3.004, 15.039], [-3.445, 2.145, 15.423], [-1.176, 3.944, 16.551], [-5.861, 3.082, 16.822], [3.697, 4.958, 16.745], [-0.632, 1.285, 17.459], [0.99, 5.816, 17.4], [-3.719, 5.002, 17.5], [-1.522, 6.979, 18.638], [1.491, 3.037, 17.817], [-3.294, 2.23, 18.324], [-1.142, 4.179, 19.378], [-5.79, 3.387, 19.606], [3.87, 5.209, 19.465]]}, "structure_relaxed_in_r2scan": {"lattice_angstrom": [[6.377, 5.523, 0.0], [-7.971, 2.761, 0.0], [1.211, -1.371, 35.887]], "species": ["Ag", "Ag", "Ag", "Mg", "Mg", "Mg", "Ag", "Ag", "Ag", "Ga", "Mg", "Mg", "Mg", "Mg", "N", "N", "Ga", "Ga", "N", "Ga", "Ga", "N", "Ga", "N", "N", "Ga", "N", "N", "Ga", "Ga", "Ga", "N", "N", "Ga", "Ga", "Ga", "N", "N", "Ga", "N", "N", "Ga", "Ga", "Ga", "Ga", "Ga", "Ga", "Ga", "N", "N", "N", "N", "N", "N", "N", "Ga", "Ga", "Ga", "Ga", "Ga", "Ga", "Ga", "N", "N", "N", "N", "N", "N", "N", "Ga", "Ga", "Ga", "Ga", "Ga", "Ga", "Ga", "N", "N", "N", "N", "N", "N", "N", "Ga", "Ga", "Ga", "Ga", "Ga", "Ga", "Ga", "N", "N", "N", "N", "N", "N", "N", "Ga", "Ga", "Ga", "Ga", "Ga", "Ga", "Ga", "N", "N", "N", "N", "N", "N", "N", "Ga", "Ga", "Ga", "Ga", "Ga", "Ga", "Ga", "N", "N", "N", "N", "N", "N", "N", "Ga", "Ga", "Ga", "Ga", "Ga", "Ga", "Ga", "N", "N", "N", "N", "N", "N", "N", "Mg", "Mg", "Mg", "Mg", "Mg", "Ag", "Ag", "Mg", "Ag", "Ag", "Ag", "Mg", "Mg", "Mg", "Ag", "Ag", "Ag", "Mg", "Mg", "Mg", "Ag", "Ag", "Ag", "Mg", "Mg", "Mg"], "cartesian_positions_angstrom": [[-1.693, 2.961, -15.442], [-0.327, 7.646, -15.747], [3.004, 3.895, -15.668], [0.31, 4.963, -15.428], [5.068, 5.424, -14.316], [-4.552, 3.47, -14.578], [-2.53, 5.146, -13.515], [0.913, 1.29, -13.135], [2.286, 5.964, -13.658], [-2.44, 2.323, -13.028], [2.953, 3.333, -13.025], [-0.349, 6.879, -13.113], [-0.09, 3.809, -12.813], [3.19, 5.577, -10.762], [3.175, 3.603, -10.18], [-1.637, 6.468, -10.061], [-1.632, 2.72, -10.681], [-1.577, 8.315, -10.76], [-0.024, 3.707, -10.091], [-4.784, 2.777, -10.442], [-3.16, 5.506, -10.825], [-3.182, 3.7, -10.022], [1.548, 2.702, -10.721], [1.542, 6.482, -10.004], [-6.383, 3.678, -9.984], [-0.011, 5.586, -10.68], [-1.509, 0.932, -10.035], [-3.202, 5.541, -7.465], [1.588, 6.437, -8.071], [-1.58, 0.914, -8.119], [-3.18, 3.702, -8.062], [1.593, 2.782, -7.475], [-0.02, 5.524, -7.461], [-6.393, 3.687, -8.039], [-0.011, 3.689, -8.11], [3.187, 3.672, -8.193], [-4.778, 2.768, -7.441], [-1.593, 2.76, -7.459], [-1.611, 6.46, -8.108], [-7.975, 2.759, -7.431], [3.192, 5.505, -7.488], [-4.78, 2.763, -5.493], [-3.196, 5.532, -5.512], [-1.593, 2.76, -5.507], [-0.009, 5.522, -5.508], [-0.005, -0.0, -5.492], [1.596, 2.774, -5.516], [3.19, 5.515, -5.528], [-6.378, 3.69, -4.869], [3.186, 3.685, -4.867], [-3.186, 3.688, -4.869], [-1.599, 6.442, -4.864], [-1.602, 0.921, -4.868], [-0.0, 3.683, -4.869], [1.594, 6.439, -4.874], [-6.377, 3.682, -2.917], [3.188, 3.682, -2.917], [-3.188, 3.682, -2.917], [-1.594, 6.443, -2.917], [-1.594, 0.92, -2.917], [0.0, 3.682, -2.917], [1.594, 6.443, -2.917], [-4.783, 2.761, -2.277], [-3.188, 5.522, -2.277], [-1.594, 2.761, -2.277], [0.0, 5.522, -2.277], [0.0, 0.0, -2.277], [1.594, 2.761, -2.277], [3.188, 5.522, -2.277], [-4.783, 2.761, -0.32], [-3.188, 5.522, -0.32], [-1.594, 2.761, -0.32], [0.0, 5.522, -0.32], [0.0, 0.0, -0.32], [1.594, 2.761, -0.32], [3.188, 5.522, -0.32], [-6.377, 3.682, 0.32], [3.188, 3.682, 0.32], [-3.188, 3.682, 0.32], [-1.594, 6.443, 0.32], [-1.594, 0.92, 0.32], [0.0, 3.682, 0.32], [1.594, 6.443, 0.32], [-6.377, 3.682, 2.277], [3.188, 3.682, 2.277], [-3.188, 3.682, 2.277], [-1.594, 6.443, 2.277], [-1.594, 0.92, 2.277], [0.0, 3.682, 2.277], [1.594, 6.443, 2.277], [-4.783, 2.761, 2.917], [-3.188, 5.522, 2.917], [-1.594, 2.761, 2.917], [0.0, 5.522, 2.917], [0.0, 0.0, 2.917], [1.594, 2.761, 2.917], [3.188, 5.522, 2.917], [-4.779, 2.757, 4.865], [-3.181, 5.52, 4.863], [-1.596, 2.768, 4.864], [0.004, 5.53, 4.863], [-0.002, -0.0, 4.865], [1.597, 2.764, 4.866], [3.194, 5.528, 4.865], [-6.374, 3.678, 5.495], [3.2, 3.685, 5.496], [-3.192, 3.683, 5.52], [-1.591, 6.444, 5.519], [-1.59, 0.931, 5.514], [-0.002, 3.691, 5.5], [1.6, 6.44, 5.522], [-6.374, 3.668, 7.433], [3.216, 3.687, 7.435], [-0.008, 3.706, 7.442], [-1.588, 6.442, 7.47], [-1.583, 0.946, 7.463], [-3.201, 3.683, 7.472], [1.606, 6.431, 7.475], [1.599, 2.768, 8.005], [0.002, 0.009, 8.095], [-3.182, 5.52, 8.123], [3.22, 5.517, 8.1], [-4.795, 2.747, 8.112], [0.008, 5.529, 8.137], [-1.593, 2.792, 8.114], [1.609, 2.766, 9.906], [6.378, 5.52, 10.038], [-3.16, 5.529, 10.082], [3.292, 5.486, 10.043], [-4.841, 2.702, 10.065], [-0.011, 5.552, 10.104], [-1.608, 2.856, 10.066], [-1.597, 6.473, 10.736], [-6.384, 3.749, 10.727], [3.146, 3.634, 10.745], [-1.562, 1.017, 10.768], [0.073, 3.664, 10.774], [1.693, 6.379, 10.785], [-3.272, 3.645, 10.802], [0.079, 1.763, 12.096], [1.553, 4.631, 12.118], [-4.674, 4.668, 12.159], [-3.174, 1.747, 12.259], [-1.704, 6.78, 12.796], [-6.058, 3.089, 14.135], [3.548, 4.894, 14.032], [-1.245, 3.95, 13.95], [0.79, 5.86, 14.512], [-0.811, 1.228, 14.592], [-3.676, 4.982, 14.663], [-1.677, 6.805, 15.772], [1.528, 3.03, 15.083], [-3.412, 2.113, 15.508], [-1.207, 3.913, 16.664], [-5.9, 2.991, 16.942], [3.662, 4.898, 16.768], [-0.699, 1.278, 17.531], [0.973, 5.74, 17.443], [-3.755, 4.968, 17.477], [-1.585, 6.908, 18.625], [1.505, 2.959, 17.866], [-3.35, 2.243, 18.407], [-1.26, 4.169, 19.478], [-5.895, 3.42, 19.728], [3.809, 5.233, 19.471]]}}], "notes_on_the_results": {"notes": ["at electron barriers under 0.29 eV the Fermi level is inside r²SCAN's own conduction band, whose electrons may hold the barrier up", "in all of its cells the two crystals have mixed, so the interface isn't abrupt: the barrier there is that of the mixed layer found, and not of the contact's own crystal and face, and the interface energy includes the heat of that reaction, as far as this thin cell and short search let it go", "the search could add or remove atoms at the chemical potentials given, as if from a reservoir, and the interface energy includes what that gained; had the two crystals been their only source, with pure elements left over, the same cells would give 1.19 J/m², or less if those elements reacted in turn"]}, "run_times": ["structure search with the learned potential PET-MAD, 2 runs (165 to 172 atoms): 991 to 1,059 s each on 16 vCPUs (AMD EPYC).", "r²SCAN relaxation in our DFT code, 2 runs (165 to 172 atoms): 343 to 642 s each on 16 vCPUs (AMD EPYC).", "r²SCAN single point in our DFT code (172 atoms): 729 s on 16 vCPUs (AMD EPYC).", "r²SCAN single point in our DFT code (165 atoms): 219 s on 16 vCPUs (AMD EPYC)."]}